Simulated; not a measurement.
{"formula": "ScRu2Bi", "space_group": "Fm-3m", "property": "Bader charges", "method": {"name": "r²SCAN, with Bader's analysis of the density", "program": "our DFT code", "known_error": "In our tests on over 100 crystals, our DFT code's and VASP's mean charges of an element differed by 0.01 e in the median, and by about 0.3 e at most, in perchlorates, where our DFT code's match a calculation with all the electrons."}, "notes": ["A Bader charge is not an oxidation state: in a salt it's usually smaller, and in an alloy it also counts how the atoms share the space.", "Our own script averages the atoms' charges, and gives any maximum of the density on a bond between two like atoms of a non-metal or metalloid to those atoms.", "Electrons between the atoms, as in an electride, count as an atom's unless the density has a maximum there.", "The values leave out spin–orbit coupling."], "caution": "The crystal's structure or ground state is in some doubt; see the notes after the results.", "values": {"mean_charges_e": {"Sc": 1.5, "Ru": -0.83, "Bi": 0.15}, "mean_basin_volumes_Å3": {"Sc": 9.9, "Ru": 19.1, "Bi": 19.5}}, "structure": {"cell": {"a": 6.465}, "sites": [["Sc", "4a", 0, 0, 0], ["Ru", "8c", 0.25, 0.25, 0.25], ["Bi", "4b", 0.5, 0.5, 0.5]], "relaxed_in": "r²SCAN", "starting_structure": "a calculated one from the Alexandria database"}, "ground_state": {"method": "r²SCAN", "program": "our DFT code", "energy_above_hull_meV_per_atom": 103, "magnetic_order": "none"}, "notes_on_the_results": {"notes": ["The remaining notes are on the crystal's structure and ground state.", "The ground state's bands, in r²SCAN, touch or overlap only slightly, and that functional can close a real gap."]}, "run_times": {"this_property": ["Our DFT code, r²SCAN single point with Bader charges (4 atoms, 15×15×15 k-mesh): 11 s on 4 vCPUs (Intel Xeon)."]}}